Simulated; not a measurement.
{"reaction": "[WO₄]²⁻ + C₂H₂O₄ ⇌ [WO₂(C₂O₄)(OH)₂]²⁻", "what": "Exchange of hydroxide, oxide or water for C₂H₂O₄, to give W(VI) with 1 × oxalate, at a net charge of −2", "ligand": {"name": "oxalate", "as_a_neutral_molecule": "C₂H₂O₄", "SMILES_without_its_movable_protons,_and_with_its_donors_numbered": "[O-:1]C(=[O:2])C([O-:3])=[O:4]"}, "about": "An equilibrium in water at 25 °C and infinite dilution, of the sort that decides what wet etches, cleans and polishes dissolve and keep in solution. A complex here has one central atom, and is given in its lowest form found, with whatever number of bound waters that has. Ions and ligands are crossed to fill series, so many of these species would really precipitate, polymerise or react further, or form too slowly to be seen, and none of that is considered.", "series": ["Exchange of hydroxide, oxide or water for C₂H₂O₄, to give M(VI) with 1 × oxalate, at a net charge of −2", "Exchange of hydroxide, oxide or water for L, with a charge of 0, to give W(VI) with 1 × L, at a net charge of −2", "Exchange of hydroxide, oxide or water for C₂H₂O₄, to give W(VI) with n × oxalate, at a net charge of −2", "Exchange of hydroxide, oxide or water for C₂H₂O₄, to give W(VI) with 1 × oxalate, at a net charge of q"], "method": {"solvent": "There are two models of the water, both inside a continuum. The fuller one gives each solute 12 explicit outer waters, beyond any that are bound to its centre. The other has no outer waters. The continuum has no hydrogen bonds, and hydrates small or highly charged ions too weakly, so without outer waters a reaction that neutralises charge is often too favourable by many powers of ten.", "structures": "The learned potential OrbMol-v2, with a cheap continuum and corrections from DFT, searched the number of bound waters, the donors, the protons' places, the shape and the conformation. The lowest forms were then relaxed in B3LYP-D4 by PySCF, in C-PCM water with SMD's radii, with def2-SVP on H to F, def2-TZVP on heavier atoms (less the main groups' f functions), and diffuse functions on N, chalcogens and halogens. They were ranked by their free energy in ωB97M-V, the main method, less 8 kJ/mol for each bound water, which is our estimate of its gain from outer waters. The lowest was given outer waters, as were any close second and any likely form with one or two more bound waters, which may last only among outer ones. The lowest of those was then taken, by that method and the potential's vibrations, or by DFT's own where those were in doubt. It's used in every method. The model with no outer waters uses the form from which that cluster was begun, which needn't be its own lowest. Except under its clusters, a species is described below as it is with no outer waters.", "outer_waters": "The learned potential searched about 250 arrangements of the outer waters on that form, and B3LYP-D4 relaxed the whole of the likeliest cluster in which the solute keeps its protons and ligands. Its vibrations are from one-sided differences of DFT's forces, less the potential's estimate of their anharmonic error. A solute X has the chemical potential of X(H₂O)₁₂, less that of (H₂O)₁₂ at a twelfth of the liquid's concentration. One minimum so stands for the liquid's many arrangements. Bound waters may come off as it relaxes, which leaves more than 12 outer ones, and those further ones are subtracted at water's own chemical potential. The solute's conformation isn't searched again among the waters, so it may keep an inner hydrogen bond that they would really open. A free ligand, or an ion with only water's ligands, usually has the mean of two or three independent searches. Any CCSD(T) value with outer waters is ωB97M-V's, plus what CCSD(T) changes in the reaction without them, in which each proton is for this counted as H₃O⁺ less H₂O. There is none if a species has another form among the waters.", "free_energies": "All methods share the terms for nuclear motion: a rigid rotor with B3LYP-D4's unscaled harmonic vibrations, from differences of its forces, with Grimme's free-rotor entropy for modes under about 100 cm⁻¹. Small imaginary wavenumbers, which waters' nearly free turns often give, count as real. The terms include the spin's multiplicity and the symmetry number, which for a complex and its clusters is that of its donors on the nearest ideal polyhedron, halved if it's chiral and its ligand isn't. A linear complex has the whole molecule's, if that is larger. Other forms, conformers and orbital degeneracy aren't counted. Solutes are at 1 mol/L, and water is the pure liquid.", "stand_ins": "So it searched again, with a closed-shell element standing in for the centre, for the forms and outer waters of [WO₄]²⁻, and for the forms and outer waters of [WO₂(C₂O₄)(OH)₂]²⁻. DFT relaxed both results with the real element, and the second was taken if it was clearly lower or a new form.", "energies": "Final energies are single points by PySCF, in the def2-TZVPD basis with density fitting, in SMD's continuum of water at 25 °C, with SMD18's radii for Br and I and at least 2 Å for each metal. Elements past Kr have def2's scalar-relativistic core potentials, and there is no other relativity, no spin–orbit coupling and no counterpoise correction. The second continuum is C-PCM, with 1.2 times the van der Waals radii (1.32 Å for H, and at least 2.4 Å for metals) and no surface tensions. The values in a vacuum are on the same structures. There most ions with two or more negative charges don't bind their last electrons, which only the basis holds in. CCSD(T) is a composite estimate of its basis limit in a vacuum, with ωB97M-V's solvation energy added: Hartree–Fock in quadruple zeta, MP2's correlation extrapolated from triple and quadruple zeta (both by PySCF), and Psi4's DLPNO-CCSD(T) less its local MP2 in triple zeta, with its normal cut-offs, but for a tight one on pairs and looser ones on triples. The bases are jun-cc-pV(n+d)Z for H, B to F and Al to Cl, cc-pwCVnZ for the d block, and aug-cc-pwCVnZ less its highest diffuse shell for the heavier p block, with core potentials from Cu on. The d block's outer cores and the heavier p block's d shells are correlated, and other cores are frozen. On 14 small reactions of ours, the local approximation was 0.014 eV (0.6% of their mean size) from canonical CCSD(T) on average, and at most 0.04 eV (3%), and bound every complex a little too weakly. The local approximation can err more for a metal's oxo ions than for other species. On seven such reactions it was within 0.04 eV of canonical CCSD(T) for four, and off by 1.0, 2.2 and 2.3 powers of ten for the rest, the last being for HMnO₄'s pKa with no outer waters, which it puts at −2.0 against the canonical −4.3 (about 50% off).", "water": "With outer waters, a water molecule's chemical potential is the step from (H₂O)₁₂ to (H₂O)₁₃, by the means of about 16 searches of each. Without them, it's that of one molecule in the continuum, at 55.34 mol/L.", "properties": "Charges, spins and Wiberg's bond orders are of ωB97M-V's orbitals in SMD, in intrinsic atomic orbitals that are built on the free atoms' Hartree–Fock orbitals. The frontier levels are that calculation's too, where the lowest empty one is often a diffuse state, and the dipole is about the centre of mass.", "tests": "Of 464 species that were searched again with twice the starts, 13 came out over 14 kJ/mol lower with outer waters, which is 2.5 powers of ten in a constant, and 13 as much higher. The largest fall was 25 kJ/mol. Of 925 searches of outer waters on ions that had several, 1 ended over 25 kJ/mol above their middle one, or the lower of two. Such a stray is left out, but wouldn't be noticed in a complex with a ligand, which nearly always has only one. In 189 reactions with no outer waters, ωB97M-V/def2-QZVPPD was 2.9 kJ/mol from the main method on average (4.2% of their free energies' mean size). In 189 reactions with no outer waters, ωB97M-V by Psi4 was 0.9 kJ/mol from the main method on average (1.3% of their free energies' mean size).", "runs": "The runs below include those on rival forms, whose warnings needn't apply to the forms that are used."}, "results": [{"model": "with 12 outer waters", "equation": "[WO₄]²⁻ + C₂H₂O₄ ⇌ [WO₂(C₂O₄)(OH)₂]²⁻", "known_error": "We found too few measured constants of this sort to check it. As a rough guide, this is the check of our binding constants. Against 553 binding constants that were measured, or follow from measured constants, ωB97M-V's values with 12 outer waters were 2.5 powers of ten off on average (50% of their mean size), with a mean error of +1.8.", "scatter": "Independent searches of one solute's outer waters scatter by about 6 kJ/mol, which here is a standard deviation of about 1.3 in the value.", "log₁₀ K of exchange": {"ωB97M-V": 12.6, "PBE0-D3(BJ)": 9.1, "r²SCAN-D4": 10.7, "CCSD(T)": 11.0}, "agreement": "The 4 methods agree in sign, and span 3.5, or 28% of ωB97M-V's value. They share the structures and the model of the water, whose errors aren't in that spread."}, {"model": "with no outer waters", "equation": "[WO₄]²⁻ + C₂H₂O₄ ⇌ [WO₂(C₂O₄)(OH)₂]²⁻", "known_error": "We found too few measured constants of this sort to check it. As a rough guide, this is the check of our binding constants. Against 553 binding constants that were measured, or follow from measured constants, ωB97M-V's values with no outer waters were 9.3 powers of ten off on average (185% of their mean size), with a mean error of +9.3.", "log₁₀ K of exchange": {"ωB97M-V": 15.9, "PBE0-D3(BJ)": 14.1, "r²SCAN-D4": 15.9, "LC-ωPBE-D3(BJ)": 16.1, "CCSD(T)": 14.2}, "agreement": "The 5 methods agree in sign, and span 2.0, or 13% of ωB97M-V's value. They share the structures and the model of the water, whose errors aren't in that spread.", "in_another_continuum": {"ωB97M-V in C-PCM": 20.3}}], "free_energy's_parts_kJ_per_mol": {"ωB97M-V energy in a vacuum": -323.1, "ωB97M-V SMD solvation": 189.6, "B3LYP-D4 nuclear motion, with spin and symmetry": 42.8, "total with no outer waters": -90.7, "ωB97M-V change to the model with outer waters": 18.6, "total with 12 outer waters": -72.1}, "species": [{"species": "[WO₄]²⁻", "spin": "singlet", "coordination_number": 4, "shape": "tetrahedral", "bonds_to_the_centre": [{"donor": "O", "B3LYP-D4_lengths_Å": [1.795, 1.795, 1.795, 1.795], "ωB97M-V_bond_orders": [1.31, 1.31, 1.31, 1.31]}], "ωB97M-V_charges_e": {"W": 1.99, "O, on average": -1.0}, "ωB97M-V_levels_eV": {"highest filled": -9.658, "lowest empty": 1.085}, "ωB97M-V_dipole_D": 0.0, "ωB97M-V_SMD_solvation_energy_kJ_per_mol": -933.3, "CCSD_T1_diagnostic": 0.0237, "B3LYP-D4_zero_point_energy_kJ_per_mol": 28.0, "B3LYP-D4_symmetric_stretch_of_the_bonds_to_the_centre_cm⁻¹": 911, "symmetry_number": 12, "searched": {"relaxations by the learned potential": 528, "constitutions ranked by DFT": 23, "forms that DFT began to relax": 11}, "its_clusters_with_outer_waters": [{"hydrogen_bonds_given_to_the_outer_waters": 0, "hydrogen_bonds_taken_from_them": 8, "ωB97M-V_charge_on_them_e": -0.57, "B3LYP-D4_bonds_to_the_centre_Å": {"O": [1.791, 1.792, 1.795, 1.796]}, "ωB97M-V_chemical_potential_less_that_with_no_outer_waters_kJ_per_mol": -34.4}, {"hydrogen_bonds_given_to_the_outer_waters": 0, "hydrogen_bonds_taken_from_them": 8, "ωB97M-V_charge_on_them_e": -0.56, "B3LYP-D4_bonds_to_the_centre_Å": {"O": [1.782, 1.79, 1.794, 1.812]}, "ωB97M-V_chemical_potential_less_that_with_no_outer_waters_kJ_per_mol": -26.1}, {"hydrogen_bonds_given_to_the_outer_waters": 0, "hydrogen_bonds_taken_from_them": 9, "ωB97M-V_charge_on_them_e": -0.61, "B3LYP-D4_bonds_to_the_centre_Å": {"O": [1.78, 1.789, 1.802, 1.805]}, "ωB97M-V_chemical_potential_less_that_with_no_outer_waters_kJ_per_mol": -30.8}]}, {"species": "C₂H₂O₄", "spin": "singlet", "the_ligands'_movable_protons_are_on": {"carboxyl O": 2}, "most_positive_proton": {"on": "O", "ωB97M-V_charge_e": 0.444, "B3LYP-D4_bond_length_Å": 0.978}, "ωB97M-V_most_negative_donor's_charge_e": -0.55, "ωB97M-V_levels_eV": {"highest filled": -10.83, "lowest empty": 0.26}, "ωB97M-V_dipole_D": 4.28, "ωB97M-V_SMD_solvation_energy_kJ_per_mol": -45.9, "CCSD_T1_diagnostic": 0.0162, "B3LYP-D4_zero_point_energy_kJ_per_mol": 126.8, "symmetry_number": 1, "searched": {"relaxations by the learned potential": 176, "constitutions ranked by DFT": 1, "forms that DFT began to relax": 4}, "its_clusters_with_outer_waters": [{"hydrogen_bonds_given_to_the_outer_waters": 2, "hydrogen_bonds_taken_from_them": 3, "ωB97M-V_charge_on_them_e": 0.19, "ωB97M-V_chemical_potential_less_that_with_no_outer_waters_kJ_per_mol": -1.9}, {"hydrogen_bonds_given_to_the_outer_waters": 2, "hydrogen_bonds_taken_from_them": 2, "ωB97M-V_charge_on_them_e": 0.16, "ωB97M-V_chemical_potential_less_that_with_no_outer_waters_kJ_per_mol": -6.9}, {"hydrogen_bonds_given_to_the_outer_waters": 2, "hydrogen_bonds_taken_from_them": 4, "ωB97M-V_charge_on_them_e": 0.23, "ωB97M-V_chemical_potential_less_that_with_no_outer_waters_kJ_per_mol": -8.8}]}, {"species": "[WO₂(C₂O₄)(OH)₂]²⁻", "spin": "singlet", "coordination_number": 6, "shape": "distorted octahedral", "opposite_each_other": ["O and carboxyl O of C₂O₄", "O and carboxyl O of C₂O₄", "OH and OH"], "bonds_to_the_centre": [{"donor": "carboxyl O of C₂O₄", "B3LYP-D4_lengths_Å": [2.234, 2.236], "ωB97M-V_bond_orders": [0.29, 0.29]}, {"donor": "O", "B3LYP-D4_lengths_Å": [1.748, 1.748], "ωB97M-V_bond_orders": [1.6, 1.6]}, {"donor": "OH", "B3LYP-D4_lengths_Å": [1.967, 1.968], "ωB97M-V_bond_orders": [0.71, 0.71]}], "ωB97M-V_charges_e": {"W": 2.05, "C₂O₄": -1.55, "OH, on average": -0.48, "O, on average": -0.77}, "most_positive_proton": {"on": "O", "ωB97M-V_charge_e": 0.397, "B3LYP-D4_bond_length_Å": 0.969}, "ωB97M-V_levels_eV": {"highest filled": -9.812, "lowest empty": 0.776}, "ωB97M-V_dipole_D": 5.27, "ωB97M-V_SMD_solvation_energy_kJ_per_mol": -789.6, "CCSD_T1_diagnostic": 0.0214, "B3LYP-D4_zero_point_energy_kJ_per_mol": 154.1, "symmetry_number": 2, "searched": {"relaxations by the learned potential": 1320, "constitutions ranked by DFT": 123, "forms that DFT began to relax": 26}, "other_forms": [{"form": "[WO₃(C₂O₄)]²⁻", "spin": "singlet", "shape": "trigonal bipyramidal", "donors": {"carboxyl O of C₂O₄": 2, "O": 3}, "free_energy_above_it_with_no_outer_waters_kJ_per_mol": {"ωB97M-V": 14.8, "PBE0-D3(BJ)": 6.1, "r²SCAN-D4": 13.1, "LC-ωPBE-D3(BJ)": 14.1}}], "B3LYP-D4_harmonic_wavenumbers_cm⁻¹": "72 84 109 181 198 202 237 240 245 279 302 316 328 344 357 492 506 545 581 584 737 767 776 860 864 899 940 1322 1425 1678 1688 3800 3801", "B3LYP-D4_atoms_Å": "W 0.000 0.000 0.000; O -0.822 -1.760 1.109; C -1.978 -1.701 1.658; O -2.532 -2.611 2.278; C -2.690 -0.318 1.486; O -2.013 0.533 0.809; O -3.803 -0.129 1.981; O 0.568 0.435 1.833; O -1.158 -0.683 -1.435; O 0.263 1.630 -0.573; O 1.380 -0.930 -0.535; H 0.499 -0.283 2.480; H -2.078 -0.378 -1.419", "its_clusters_with_outer_waters": [{"hydrogen_bonds_given_to_the_outer_waters": 2, "hydrogen_bonds_taken_from_them": 8, "ωB97M-V_charge_on_them_e": -0.35, "B3LYP-D4_bonds_to_the_centre_Å": {"carboxyl O of C₂O₄": [2.223, 2.234], "O": [1.741, 1.762], "OH": [1.947, 1.966]}, "ωB97M-V_chemical_potential_less_that_with_no_outer_waters_kJ_per_mol": -17.7}], "the_first_cluster's_B3LYP-D4_atoms_Å": "W 0.000 0.000 0.000; O -0.135 -1.968 1.050; C -1.123 -2.224 1.802; O -1.326 -3.305 2.383; C -2.138 -1.054 1.944; O -1.831 -0.023 1.260; O -3.142 -1.181 2.655; O 0.871 0.424 1.689; O -1.228 -0.935 -1.217; O -0.324 1.650 -0.452; O 1.426 -0.486 -0.913; H 1.346 -0.314 2.158; H -2.215 -0.922 -1.075; O 0.234 -4.997 0.885; H -0.339 -4.520 1.533; H 0.076 -5.941 1.033; O -5.155 0.030 1.178; H -5.997 -0.405 1.377; H -4.518 -0.335 1.834; O -3.716 -3.856 -0.743; H -2.755 -3.904 -0.961; H -3.774 -4.085 0.213; O -0.867 -1.069 -3.909; H -1.008 -1.036 -2.928; H -0.827 -2.014 -4.119; O 2.689 -3.730 1.389; H 2.880 -3.357 0.495; H 1.857 -4.238 1.259; O 3.052 -2.658 -1.129; H 2.478 -1.855 -1.078; H 3.940 -2.320 -1.315; O -1.006 -3.757 -1.394; H -0.954 -2.785 -1.261; H -0.532 -4.158 -0.637; O -0.589 1.751 3.604; H -1.506 1.516 3.398; H -0.065 1.278 2.913; O -3.847 -4.417 1.996; H -2.985 -4.021 2.254; H -3.749 -5.364 2.174; O 2.207 -1.556 2.982; H 2.383 -2.345 2.403; H 3.080 -1.268 3.288; O -3.904 -1.127 -1.064; H -3.931 -2.104 -0.911; H -4.365 -0.725 -0.294; O 1.694 0.059 -3.667; H 1.734 -0.051 -2.694; H 0.819 -0.332 -3.884"}], "run_times": ["a search by a learned potential (OrbMol-v2, with a cheap continuum), with single points by B3LYP-D4 in C-PCM water in PySCF, 3 runs (3 to 14 atoms): 18 to 66 s each on 8 vCPUs (AMD EPYC).", "relaxation of the likeliest forms by B3LYP-D4 in C-PCM water, in PySCF, 6 runs (3 to 8 atoms): 17 to 76 s each on 4 vCPUs (AMD EPYC).", "a search by a learned potential (OrbMol-v2, with a cheap continuum), with single points and forces by B3LYP-D4 in C-PCM water in PySCF (14 atoms): 142 s on 8 vCPUs (AMD EPYC).", "a search by a learned potential (OrbMol-v2, with a cheap continuum and a closed-shell stand-in for the centre), with single points by B3LYP-D4 in C-PCM water in PySCF (14 atoms): 41 s on 8 vCPUs (AMD EPYC).", "a search by a learned potential (OrbMol-v2, with a cheap continuum and a closed-shell stand-in for the centre), with single points and forces by B3LYP-D4 in C-PCM water in PySCF (14 atoms): 165 s on 8 vCPUs (AMD EPYC).", "vibrations by B3LYP-D4 in C-PCM water, in PySCF, 3 runs (3 to 8 atoms): 5 to 92 s each on 4 vCPUs (AMD EPYC).", "def2-TZVPD single points in PySCF, in four functionals in SMD water, and in ωB97M-V also in C-PCM and a vacuum, 13 runs (3 to 13 atoms): 11 to 639 s each on 4 vCPUs (AMD EPYC).", "a search for forms with more bound waters by a learned potential (OrbMol-v2, with a cheap continuum), with single points by B3LYP-D4 in C-PCM water in PySCF, 2 runs (11 to 16 atoms): 37 to 50 s each on 8 vCPUs (AMD EPYC).", "a search of outer waters by a learned potential (OrbMol-v2, with a cheap continuum), 7 runs (41 to 49 atoms): 595 to 912 s each on 32 vCPUs (AMD EPYC, Intel Xeon).", "relaxation with outer waters by B3LYP-D4 in C-PCM water, in PySCF, 11 runs (41 to 49 atoms): 292 to 1,889 s each on 16 vCPUs (AMD EPYC, Intel Xeon).", "a search of outer waters by a learned potential (OrbMol-v2, with a cheap continuum), with a closed-shell stand-in for the centre, 4 runs (41 to 49 atoms): 392 to 1,021 s each on 32 vCPUs (AMD EPYC, Intel Xeon).", "vibrations with outer waters by B3LYP-D4 in C-PCM water, in PySCF, 8 runs (41 to 49 atoms): 1,257 to 2,071 s each on 32 vCPUs (AMD EPYC, Intel Xeon).", "def2-TZVPD single points in PySCF, in three functionals in SMD water, 6 runs (41 to 44 atoms): 569 to 736 s each on 16 vCPUs (AMD EPYC, Intel Xeon).", "a search by a learned potential (OrbMol-v2, with a cheap continuum), with single points by B3LYP-D4 in C-PCM water in PySCF (19 atoms): 227 s on 16 vCPUs (AMD EPYC).", "relaxation of the likeliest forms by B3LYP-D4 in C-PCM water, in PySCF, 5 runs (13 to 16 atoms): 94 to 439 s each on 8 vCPUs (AMD EPYC, Intel Xeon).", "a search by a learned potential (OrbMol-v2, with a cheap continuum), with single points and forces by B3LYP-D4 in C-PCM water in PySCF, 2 runs (19 atoms): 296 to 390 s each on 16 vCPUs (AMD EPYC, Intel Xeon).", "a search by a learned potential (OrbMol-v2, with a cheap continuum and a closed-shell stand-in for the centre), with single points by B3LYP-D4 in C-PCM water in PySCF (19 atoms): 214 s on 16 vCPUs (AMD EPYC).", "a search by a learned potential (OrbMol-v2, with a cheap continuum and a closed-shell stand-in for the centre), with single points and forces by B3LYP-D4 in C-PCM water in PySCF, 2 runs (19 atoms): 336 to 426 s each on 16 vCPUs (AMD EPYC).", "vibrations by B3LYP-D4 in C-PCM water, in PySCF, 2 runs (10 to 13 atoms): 146 to 249 s each on 16 vCPUs (AMD EPYC, Intel Xeon).", "def2-TZVPD single points in PySCF, in three functionals in SMD water (49 atoms): 683 s on 32 vCPUs (AMD EPYC)."]}